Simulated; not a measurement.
{"formula": "Cu2HgSiSe4", "space_group": "I-42m", "property": "effective masses", "method": {"name": "r²SCAN without spin–orbit coupling or phonons, as the bare bands' conductivity masses, averaged over each edge's carriers at 300 K", "program": "The DFT code and BoltzTraP2 26.3.1"}, "notes": ["A carrier's mass is the harmonic mean over directions.", "The distance to the next band is the least at one k-point, among the states within 0.1 eV of the edge.", "A density-of-states mass gives the effective density of states at 300 K, and can lie under the conductivity mass where a band isn't parabolic.", "Spin–orbit coupling on its heavy atoms can change the masses markedly.", "The remaining notes are on the crystal's structure and ground state.", "The ground state's two gaps alone don't show whether spin–orbit coupling has inverted the bands.", "r²SCAN puts Cu's and Ag's filled d levels too high, so such a compound's gap is typically 0.6 to 1.1 eV too narrow, and can close."], "caution": "Some of these results are doubtful; see the notes after them.", "values": {"electron_mass_mₑ": 0.076, "electron_masses_by_direction_mₑ": {"in the ab plane": 0.077, "along c": 0.075}, "electron_density_of_states_mass_mₑ": 0.064, "effective_density_of_conduction_states_at_300_K_per_cm3": 4e+17, "conduction_bottom_at": "Γ", "distance_to_the_next_conduction_band_eV": 1.76, "hole_mass_mₑ": 0.77, "hole_masses_by_direction_mₑ": {"in the ab plane": 0.78, "along c": 0.75}, "hole_density_of_states_mass_mₑ": 1.6, "effective_density_of_valence_states_at_300_K_per_cm3": 5e+19, "valence_top_at": "Γ", "distance_to_the_next_valence_band_eV": 0.0}, "structure": {"cell": {"a": 5.754, "c": 10.881}, "sites": [["Cu", "4d", 0, 0.5, 0.25], ["Hg", "2a", 0, 0, 0], ["Si", "2b", 0, 0, 0.5], ["Se", "8i", 0.2211, 0.2211, 0.3674]], "relaxed_in": "r²SCAN", "starting_structure": "a calculated one from the Alexandria database"}, "ground_state": {"method": "r²SCAN", "program": "dft", "energy_above_hull_meV_per_atom": 0, "magnetic_order": "none"}, "notes_on_the_results": {"notes": ["The gap of these bands, 0.23 eV, is well under HSE06's with spin–orbit coupling, 0.87, so a light band's mass is probably too light."], "on_the_method": {"known_error": "These bands' gap is far from HSE06's, which our tests don't cover, and a light band's mass can then be off by a factor of two or more."}}, "run_times": {"this_property": ["r²SCAN single point with band energies (8 atoms, 147 k-points, bands at 38 k-points): 14 s on 4 vCPUs (AMD EPYC).", "r²SCAN single point with band energies, 5 runs (8 atoms, 147 k-points): from 10 s (bands at 192 k-points) to 25 s (bands at 320 k-points) on 16 vCPUs (AMD EPYC), summing to 91 s.", "BoltzTraP2, band interpolation and Boltzmann transport (8 atoms, 4 bands, 709 irreducible k-points): 18 s on 4 vCPUs (AMD EPYC).", "Together these used 26 vCPU-minutes."]}}